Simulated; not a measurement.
{"series": "Exchange of Me in MMe3 with H2O, in the gas", "what_changes": "the central atom, M", "about": "These values are gathered from the members' own records, and the series may have further members that aren't given here. A pair of members is compared in the methods that have both. The methods disagree on it if two put it in opposite orders, each by more than any stated margin, and it's otherwise too close to tell if one is within that margin. Signs are counted likewise. A percentage is null where the mean size is within the margin. Agreement between methods doesn't show that they're right.", "quantities": [{"quantity": "the reaction's enthalpy at 298 K, in kJ/mol", "methods_and_checks": ["Single points, in Gaussian bases, on PBE0-D3(BJ) structures, with shared vibrational and spin–orbit terms. CCSD(T) is in a triple-zeta basis, with MP2's correction to quadruple zeta. A member may never have been made. The check that follows covers only the members that are marked as within it. On 30 measured exchange enthalpies (nearly all the mean, per ligand, of replacing all of a centre's halides, methyls or hydrides with HF or water), ωB97M-V is off by a mean of 5 kJ/mol (11%), and passes the marks that were set beforehand."], "members": [{"member": "ScMe3", "ωB97M-V": -198.1, "PBE0-D3(BJ)": -192.0, "r²SCAN-D4": -198.9, "ωB97M(2)": -205.2, "CCSD(T)": -203.6}, {"member": "YMe3", "ωB97M-V": -201.7, "PBE0-D3(BJ)": -192.8, "r²SCAN-D4": -199.6, "ωB97M(2)": -205.6, "CCSD(T)": -201.4}, {"member": "LaMe3", "ωB97M-V": -201.5, "PBE0-D3(BJ)": -191.6, "r²SCAN-D4": -199.6, "ωB97M(2)": -203.3, "CCSD(T)": -196.9}, {"member": "BMe3", "note": "It's within the check.", "ωB97M-V": -134.8, "PBE0-D3(BJ)": -131.0, "r²SCAN-D4": -137.4, "ωB97M(2)": -136.9, "CCSD(T)": -136.2}, {"member": "AlMe3", "ωB97M-V": -143.8, "PBE0-D3(BJ)": -137.7, "r²SCAN-D4": -148.4, "ωB97M(2)": -145.6, "CCSD(T)": -146.8}, {"member": "GaMe3", "ωB97M-V": -83.8, "PBE0-D3(BJ)": -80.7, "r²SCAN-D4": -91.0, "ωB97M(2)": -87.9, "CCSD(T)": -85.5}, {"member": "InMe3", "ωB97M-V": -68.8, "PBE0-D3(BJ)": -66.1, "r²SCAN-D4": -78.8, "ωB97M(2)": -73.2, "CCSD(T)": -69.5}, {"member": "PMe3", "ωB97M-V": -42.4, "PBE0-D3(BJ)": -34.9, "r²SCAN-D4": -43.5, "ωB97M(2)": -41.1, "CCSD(T)": -38.3}, {"member": "AsMe3", "ωB97M-V": -27.1, "PBE0-D3(BJ)": -21.7, "r²SCAN-D4": -31.3, "ωB97M(2)": -27.3, "CCSD(T)": -21.4}, {"member": "SbMe3", "ωB97M-V": -44.0, "PBE0-D3(BJ)": -38.6, "r²SCAN-D4": -50.6, "ωB97M(2)": -44.9, "CCSD(T)": -39.5}, {"member": "BiMe3", "ωB97M-V": -36.8, "PBE0-D3(BJ)": -32.1, "r²SCAN-D4": -44.7, "ωB97M(2)": -38.5, "CCSD(T)": -32.6}], "agreement": {"margin": 4.0, "all methods": {"on_each_member's_sign": {"agree": 11, "disagree": 0}, "on_each_pair's_order": {"agree": 50, "disagree": 0, "too_close_to_tell": 5}}, "PBE0-D3(BJ) against ωB97M-V": {"on_each_member's_sign": {"agree": 11, "disagree": 0}, "on_each_pair's_order": {"agree": 50, "disagree": 0, "too_close_to_tell": 5}, "mean_difference": 5.78, "mean_absolute_difference_as_percent_of_the_mean_size": 5.4, "mean_absolute_difference_in_changes_between_members_as_percent_of_their_mean_size": 3.3}, "r²SCAN-D4 against ωB97M-V": {"on_each_member's_sign": {"agree": 11, "disagree": 0}, "on_each_pair's_order": {"agree": 50, "disagree": 0, "too_close_to_tell": 5}, "mean_difference": -3.73, "mean_absolute_difference_as_percent_of_the_mean_size": 4.1, "mean_absolute_difference_in_changes_between_members_as_percent_of_their_mean_size": 5.8}, "ωB97M(2) against ωB97M-V": {"on_each_member's_sign": {"agree": 11, "disagree": 0}, "on_each_pair's_order": {"agree": 50, "disagree": 0, "too_close_to_tell": 5}, "mean_difference": -2.43, "mean_absolute_difference_as_percent_of_the_mean_size": 2.5, "mean_absolute_difference_in_changes_between_members_as_percent_of_their_mean_size": 3.2}, "CCSD(T) against ωB97M-V": {"on_each_member's_sign": {"agree": 11, "disagree": 0}, "on_each_pair's_order": {"agree": 51, "disagree": 0, "too_close_to_tell": 4}, "mean_difference": 1.01, "mean_absolute_difference_as_percent_of_the_mean_size": 3.0, "mean_absolute_difference_in_changes_between_members_as_percent_of_their_mean_size": 5.3}}}, {"quantity": "the saddle point's enthalpy over the separate reactants at 298 K, in kJ/mol", "methods_and_checks": ["Single points, in Gaussian bases, on PBE0-D3(BJ) structures, with shared vibrational and spin–orbit terms. CCSD(T) is in a triple-zeta basis, with MP2's correction to quadruple zeta. A member may never have been made. The check that follows covers only the members that are marked as within it. A check on 9 measured activation energies (of β-hydride elimination from alkyls of B, Al and Ga, and of the decay of SiH4, Si2H6 and GeH4) missed its marks, as only 5 gave a saddle in PBE0. With ωB97M-V added for such saddles, 9 of the same cases give one, and ωB97M-V is off by a mean of 10 kJ/mol (6.3%), and most on Si2H6, whose saddle lies under its products. Its changes between like molecules are 83% off, and too few are clear for a verdict. Any complex of the two reactants isn't calculated here. Where a Lewis acid meets a base such as NH3 or H2O, the barrier from their complex can be higher by 100 kJ/mol or more."], "members": [{"member": "ScMe3", "note": "The saddle lies below the separate reactants, which first bind to each other.", "ωB97M-V": -90.4, "PBE0-D3(BJ)": -98.0, "r²SCAN-D4": -105.8, "ωB97M(2)": -94.0, "CCSD(T)": -97.8}, {"member": "YMe3", "note": "The saddle lies below the separate reactants, which first bind to each other.", "ωB97M-V": -95.8, "PBE0-D3(BJ)": -98.4, "r²SCAN-D4": -103.4, "ωB97M(2)": -96.1, "CCSD(T)": -96.0}, {"member": "LaMe3", "note": "The saddle lies below the separate reactants, which first bind to each other.", "ωB97M-V": -79.3, "PBE0-D3(BJ)": -79.0, "r²SCAN-D4": -82.4, "ωB97M(2)": -78.1, "CCSD(T)": -74.6}, {"member": "BMe3", "ωB97M-V": 88.0, "PBE0-D3(BJ)": 76.0, "r²SCAN-D4": 72.1, "ωB97M(2)": 90.2, "CCSD(T)": 91.0}, {"member": "AlMe3", "note": "The saddle lies below the separate reactants, which first bind to each other.", "ωB97M-V": -12.0, "PBE0-D3(BJ)": -21.2, "r²SCAN-D4": -31.8, "ωB97M(2)": -8.0, "CCSD(T)": -8.8}, {"member": "GaMe3", "ωB97M-V": 46.9, "PBE0-D3(BJ)": 37.8, "r²SCAN-D4": 25.8, "ωB97M(2)": 48.0, "CCSD(T)": 49.5}, {"member": "InMe3", "ωB97M-V": 40.1, "PBE0-D3(BJ)": 32.6, "r²SCAN-D4": 18.1, "ωB97M(2)": 41.0, "CCSD(T)": 43.9}, {"member": "PMe3", "ωB97M-V": 293.3, "PBE0-D3(BJ)": 286.2, "r²SCAN-D4": 275.1, "ωB97M(2)": 301.5, "CCSD(T)": 303.0}, {"member": "AsMe3", "ωB97M-V": 249.5, "PBE0-D3(BJ)": 239.5, "r²SCAN-D4": 228.5, "ωB97M(2)": 257.6, "CCSD(T)": 261.7}, {"member": "SbMe3", "ωB97M-V": 175.7, "PBE0-D3(BJ)": 166.7, "r²SCAN-D4": 155.3, "ωB97M(2)": 182.2, "CCSD(T)": 185.6}, {"member": "BiMe3", "ωB97M-V": 152.7, "PBE0-D3(BJ)": 143.6, "r²SCAN-D4": 130.9, "ωB97M(2)": 158.2, "CCSD(T)": 162.6}], "agreement": {"margin": 4.0, "all methods": {"on_each_member's_sign": {"agree": 11, "disagree": 0}, "on_each_pair's_order": {"agree": 54, "disagree": 0, "too_close_to_tell": 1}}, "PBE0-D3(BJ) against ωB97M-V": {"on_each_member's_sign": {"agree": 11, "disagree": 0}, "on_each_pair's_order": {"agree": 54, "disagree": 0, "too_close_to_tell": 1}, "mean_difference": -7.54, "mean_absolute_difference_as_percent_of_the_mean_size": 6.3, "mean_absolute_difference_in_changes_between_members_as_percent_of_their_mean_size": 2.3}, "r²SCAN-D4 against ωB97M-V": {"on_each_member's_sign": {"agree": 11, "disagree": 0}, "on_each_pair's_order": {"agree": 54, "disagree": 0, "too_close_to_tell": 1}, "mean_difference": -16.9, "mean_absolute_difference_as_percent_of_the_mean_size": 14.1, "mean_absolute_difference_in_changes_between_members_as_percent_of_their_mean_size": 4.1}, "ωB97M(2) against ωB97M-V": {"on_each_member's_sign": {"agree": 11, "disagree": 0}, "on_each_pair's_order": {"agree": 54, "disagree": 0, "too_close_to_tell": 1}, "mean_difference": 3.07, "mean_absolute_difference_as_percent_of_the_mean_size": 3.1, "mean_absolute_difference_in_changes_between_members_as_percent_of_their_mean_size": 2.7}, "CCSD(T) against ωB97M-V": {"on_each_member's_sign": {"agree": 11, "disagree": 0}, "on_each_pair's_order": {"agree": 54, "disagree": 0, "too_close_to_tell": 1}, "mean_difference": 4.67, "mean_absolute_difference_as_percent_of_the_mean_size": 5.0, "mean_absolute_difference_in_changes_between_members_as_percent_of_their_mean_size": 3.9}}}]}